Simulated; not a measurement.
{"title": "PCl₃(g) → PCl₂* + Cl*, at the two atoms of one dimer (bare Si and bare Si) on otherwise Cl-covered Si(001)-2×1", "sort": "dissociative adsorption", "process": "epitaxy on Si from the vapour, or its doping, pretreatment or contamination", "equation": "PCl₃(g) → PCl₂* + Cl*", "surface": "Cl-covered Si(001)-2×1: rows of dimers, eight to a cell. Each dangling bond bears Cl, except at the reacting site. The site is the two atoms of one dimer (Si and Si), which are bare. What it costs to uncover a site isn't counted. In the equation, * marks a group on the surface.", "molecules": ["phosphorus trichloride"], "series": [{"series": "dissociative adsorption, as the reaction changes (crystal: Si; face: (001)-2×1; cover of the other sites: Cl; at the two atoms of one dimer (bare Si and bare Si))", "what_changes": "the reaction", "here": "PCl₃(g) → PCl₂* + Cl*"}, {"series": "dissociative adsorption, as the cover of the other sites changes (reaction: PCl₃(g) → PCl₂* + Cl*; crystal: Si; face: (001)-2×1; at the two atoms of one dimer (bare Si and bare Si))", "what_changes": "the cover of the other sites", "here": "Cl"}], "method": {"slab": "The slab has 7 atomic layers, and was built at the bulk's r²SCAN+rVV10 lattice constants. Its lowest two layers are held, as is the underside's ending of H. The top's reconstruction and cover were chosen, and weren't tested against others. For this record DFT relaxed all but the 64 held atoms of the slab's 158 (Si₁₁₂H₃₂Cl₁₄), in a periodic cell of 15.37 by 15.37 Å at 90° (2.36 nm²) that is 27.5 Å high. Any DFT that went into making the slab beforehand, as for its lattice constants, was done in our DFT code, another plane-wave PAW code.", "dft": "Plane-wave PAW DFT in VASP 6.6.1, with a cutoff of 500 eV, the single k-point (0.25, 0.25), Gaussian smearing of 0.02 eV and a dipole correction. Each gas is one molecule in a box, at the same cutoff. The PAW datasets are VASP's Cl_h, H_GW, P_h and Si, whose projectors are applied in real space on slabs. Structures were converged on r²SCAN+rVV10's own forces, to 0.03 eV/Å unless a doubt says otherwise, by our optimiser, in which a learned potential only chooses the next point. Each energy is then a single point from a fresh start, with its total moment held at a whole number. Where a closed shell on a slab had orbitals that polarise easily, or a narrow gap, a start with opposed moments was tried too, and a triplet if that won, if the gap was narrow or, in r²SCAN+rVV10, if one atom had filled and empty levels close together. A molecule with a small gap was tried at other total moments. Other methods began from r²SCAN+rVV10's moments, and on a slab kept an open shell's total. The lowest state is given, and that search can miss a lower one. The values in HSE06-D3(BJ), rev-vdW-DF2 and RPBE are such single points on r²SCAN+rVV10's structures, and not those methods' own minima or saddles. RPBE has no dispersion term, so can put a state that dispersion binds, as it does a large adsorbed molecule, far too high. Short launches in RPBE start each run, seed its spins, and print the charges of r²SCAN+rVV10's orbitals, which they then hold still. Their energies and forces, of which VASP can warn, aren't used.", "search": "Paths were searched with the potential PET-MAD (PET-MAD-S 1.6, learned from r²SCAN without spin), with D3(BJ) added. From 2 choices of reacting atoms it relaxed 112 poses with the bonds half made, tried to climb from 17 of them to saddles, and drove the bonds from 10 other starts, and found 7 paths, repeats included. 3 of the lowest paths were then tried in DFT. The record gives one that runs downhill from the gas if there is one, and otherwise the lowest, preferring those without side reactions. Each saddle has a negative curvature in DFT, and was followed down on both sides. A lower path, or another reaction altogether, may exist. Any barrier between the gas and the path's start wasn't searched for in DFT.", "clusters": "A value “on a cluster” is the slab's in HSE06-D3(BJ), plus the named method's less HSE06-D3(BJ)'s on H12Cl3PSi9, which is cut from each structure around the reacting atoms, with H on its 12 cut bonds. A gas is its own cluster. Those runs are PySCF's, all-electron and scalar-relativistic (X2C), with density fitting and no counterpoise correction. The functionals are in x2c-TZVPPall with added diffuse functions, and the VV10 and rVV10 terms are evaluated on densities that were converged without them. Whatever the cluster leaves out, such as most of a molecule's binding by dispersion, stays the hybrid's. As a test of the cut, the change from r²SCAN+rVV10 to HSE06-D3(BJ) in the barrier differs by 0.03 eV between cluster and slab, or 24% of that value. In six other cases, ωB97M-V's values on a cluster lay a mean 0.07 eV (6%) from its values on the whole slab in our DFT code, mostly binding more, and 0.19 eV (25%) for one adsorption.", "zero_point_terms": "They are harmonic, from the vibrations of 10 atoms at and around the reacting bonds, with all the others held. Each is for r²SCAN+rVV10's own states, and needn't suit a method whose value is between others. DFT's are from central differences of 0.03 Å, which soften the turning of an X–H, so that a free H₂'s or HF's reads up to about 200i cm⁻¹. "}, "known_errors": ["This sort of step missed our check against measurements. Against 3 measured activation energies of hydrides' and HCl's sticking on Si(001) and Ge(001), with zero-point terms added and the lowest of our mechanisms for each, r²SCAN+rVV10 was off by 0.33 eV on average (98% of their mean size), and too low in each. On the same structures the error was 0.26 eV (77%) in HSE06-D3(BJ), 0.21 eV (62%) in rev-vdW-DF2, 0.19 eV (57%) in RPBE. An apparent activation energy of sticking is only a rough measure of the saddle's energy from the gas. These checks, and any counts of repeated searches, are from calculations in our DFT code, another code. On our DFT code's structures for 81 cases, VASP's barriers and energies differed from that code's by a mean 0.016 eV in r²SCAN+rVV10 (1.4% of their mean size), by 0.009 eV or less in HSE06-D3(BJ) and RPBE (under 1%), and by 0.031 eV in rev-vdW-DF2 (3%). In the 38 quickest of 64 cases that were repeated whole, r²SCAN+rVV10's values differed by a median 0.013 eV (1%). But three of those searches ended with another path or site, and had values up to fourfold, or 1.5 eV, apart.", "In 94 random steps of this kind, a second search with two to four times the tries found a path more than 0.1 eV lower, or one with no barrier, in 6, where barriers averaged 1.0 eV. Six slower ones hadn't ended, and neither search can find a mechanism that wasn't among its routes.", "In our DFT code, a finer k-mesh moved barriers and reaction energies by under 0.01 eV on average (under 1%), and by 0.17 eV at most.", "Energies are electronic ones, extrapolated to no smearing, with no zero-point, thermal or entropy terms and no spin–orbit coupling. They hold for this slab and coverage, and the slab's size wasn't varied for this case."], "reacting_bonds": {"site_and_mechanism": "PCl₂ goes to a surface Si atom and Cl to the other", "bonds_to_form": ["P159–Si12", "Cl160–Si11"], "bonds_to_break": ["P159–Cl160"]}, "outcome": "One saddle was found on the path.", "values": [{"quantity": "barrier", "definition": "The energy of the saddle less that of the adsorbed complex. The path itself starts 0.10 eV above the latter, and no barrier between those two was calculated. In rev-vdW-DF2 and RPBE, another of the path's saddles or minima gives a larger value, which is the one given.", "eV": {"r²SCAN+rVV10": 0.12, "HSE06-D3(BJ)": 0.25, "rev-vdW-DF2": 0.02, "RPBE": 0.02, "ωB97M-V on a cluster": 0.27}, "agreement": "The slab's 3 methods with dispersion span 0.23 eV, or 192% of r²SCAN+rVV10's value.", "zero_point_term_to_add_eV": {"r²SCAN+rVV10": -0.04}}, {"quantity": "saddle's energy from the gas", "definition": "The energy of the saddle less that of the reactants apart. It's negative where the saddle lies below the gas's level.", "eV": {"r²SCAN+rVV10": -0.8, "HSE06-D3(BJ)": -0.85, "rev-vdW-DF2": -0.84, "RPBE": 0.09, "ωB97M-V on a cluster": -0.6}, "agreement": "The slab's 3 methods with dispersion agree on the sign, and span 0.05 eV, or 6% of r²SCAN+rVV10's value. RPBE, without dispersion, has the opposite sign to r²SCAN+rVV10.", "zero_point_term_to_add_eV": {"r²SCAN+rVV10": 0.01}}, {"quantity": "reverse barrier", "definition": "The energy of the saddle less that of the path's end.", "eV": {"r²SCAN+rVV10": 2.03, "HSE06-D3(BJ)": 2.12, "rev-vdW-DF2": 1.76, "RPBE": 1.53, "ωB97M-V on a cluster": 2.3}, "agreement": "The slab's 3 methods with dispersion span 0.36 eV, or 18% of r²SCAN+rVV10's value.", "zero_point_term_to_add_eV": {"r²SCAN+rVV10": -0.03}}, {"quantity": "largest rise", "definition": "Each method's own largest rise from one state to a later one, between the reactants and the products, among the states that it calculated. In r²SCAN+rVV10 it's from the adsorbed complex to the saddle.", "eV": {"r²SCAN+rVV10": 0.12, "HSE06-D3(BJ)": 0.25, "rev-vdW-DF2": 0.02, "RPBE": 0.41, "ωB97M-V on a cluster": 0.27}, "agreement": "The slab's 3 methods with dispersion span 0.23 eV, or 192% of r²SCAN+rVV10's value.", "zero_point_term_to_add_eV": {"r²SCAN+rVV10": -0.04}}, {"quantity": "adsorption energy", "definition": "The energy of the adsorbed complex less that of the reactants apart. It's negative where the gas binds. In that state Si12–P159 formed already, though none of the step's bonds has parted. Only places near the reacting sites were searched.", "eV": {"r²SCAN+rVV10": -0.92, "HSE06-D3(BJ)": -1.1, "rev-vdW-DF2": -0.79, "RPBE": 0.41, "ωB97M-V on a cluster": -0.88}, "agreement": "The slab's 3 methods with dispersion agree on the sign, and span 0.31 eV, or 34% of r²SCAN+rVV10's value. RPBE, without dispersion, has the opposite sign to r²SCAN+rVV10.", "zero_point_term_to_add_eV": {"r²SCAN+rVV10": 0.05}}, {"quantity": "reaction energy", "definition": "The energy of the path's end less that of the reactants apart. It's negative where the step releases energy. The product is the minimum in which this path ends, and may not be the lowest.", "eV": {"r²SCAN+rVV10": -2.83, "HSE06-D3(BJ)": -2.97, "rev-vdW-DF2": -2.59, "RPBE": -1.44, "ωB97M-V on a cluster": -2.9}, "agreement": "The slab's 3 methods with dispersion agree on the sign, and span 0.38 eV, or 13% of r²SCAN+rVV10's value. RPBE, without dispersion, has the same sign as r²SCAN+rVV10.", "zero_point_term_to_add_eV": {"r²SCAN+rVV10": 0.05}}], "rate_constants": {"about": "log₁₀ of rates in s⁻¹ over one saddle at one site, by harmonic transition-state theory. Each takes its method's energies, and r²SCAN+rVV10's quantum vibrations of the atoms that the zero-point terms cover, with those under 50 cm⁻¹ raised to that. The spread is that of the methods with dispersion. It isn't the whole error, since tunnelling, other paths, anharmonic motion and the other atoms' entropy are left out. None is given where a barrier is too low for the theory, or from a molecule that the method binds by under 3kT. They haven't been checked against measurements, and aren't rates of growth or etching.", "tables": [{"of": "From the gas over the saddle. It's for a free site and an ideal gas at 1 Torr, and holds while adsorbed molecules mostly desorb again. None is given where they would mostly fill the site.", "rates": [{"celsius": 600, "log10_per_second": {"r²SCAN+rVV10": null, "HSE06-D3(BJ)": null, "rev-vdW-DF2": null, "RPBE": 0.2, "ωB97M-V on a cluster": 4.2}}, {"celsius": 800, "log10_per_second": {"r²SCAN+rVV10": null, "HSE06-D3(BJ)": null, "rev-vdW-DF2": null, "RPBE": 0.4, "ωB97M-V on a cluster": 3.7}}, {"celsius": 1000, "log10_per_second": {"r²SCAN+rVV10": 4.2, "HSE06-D3(BJ)": 4.4, "rev-vdW-DF2": 4.3, "RPBE": 0.6, "ωB97M-V on a cluster": 3.4}, "spread_in_decades": 1.0}]}, {"of": "From the adsorbed complex over the saddle. The molecule can desorb instead, so this doesn't rank gases by how readily they react. In rev-vdW-DF2 and RPBE another saddle or minimum gives a larger rise, so there the step is probably slower.", "rates": [{"celsius": 400, "log10_per_second": {"r²SCAN+rVV10": null, "HSE06-D3(BJ)": 11.4, "rev-vdW-DF2": null, "RPBE": null, "ωB97M-V on a cluster": 11.3}}, {"celsius": 600, "log10_per_second": {"r²SCAN+rVV10": null, "HSE06-D3(BJ)": 11.9, "rev-vdW-DF2": null, "RPBE": null, "ωB97M-V on a cluster": 11.7}}, {"celsius": 800, "log10_per_second": {"r²SCAN+rVV10": null, "HSE06-D3(BJ)": 12.1, "rev-vdW-DF2": null, "RPBE": null, "ωB97M-V on a cluster": 12.0}}, {"celsius": 1000, "log10_per_second": {"r²SCAN+rVV10": null, "HSE06-D3(BJ)": 12.3, "rev-vdW-DF2": null, "RPBE": null, "ωB97M-V on a cluster": 12.2}}]}, {"of": "Backwards from the path's end over the saddle.", "rates": [{"celsius": 400, "log10_per_second": {"r²SCAN+rVV10": -2.0, "HSE06-D3(BJ)": -2.7, "rev-vdW-DF2": 0.0, "RPBE": 1.8, "ωB97M-V on a cluster": -4.0}, "spread_in_decades": 4.0}, {"celsius": 600, "log10_per_second": {"r²SCAN+rVV10": 1.4, "HSE06-D3(BJ)": 1.0, "rev-vdW-DF2": 3.0, "RPBE": 4.4, "ωB97M-V on a cluster": -0.1}, "spread_in_decades": 3.1}, {"celsius": 800, "log10_per_second": {"r²SCAN+rVV10": 3.6, "HSE06-D3(BJ)": 3.2, "rev-vdW-DF2": 4.9, "RPBE": 6.0, "ωB97M-V on a cluster": 2.4}, "spread_in_decades": 2.5}, {"celsius": 1000, "log10_per_second": {"r²SCAN+rVV10": 5.1, "HSE06-D3(BJ)": 4.8, "rev-vdW-DF2": 6.2, "RPBE": 7.1, "ωB97M-V on a cluster": 4.1}, "spread_in_decades": 2.1}]}]}, "notes": ["A separate search over sites and conformers found no product of this equation alone that lies more than 0.05 eV below this path's.", "In the potential, 3 of the 7 paths that were found reached the product with no saddle.", "ωB97M-V on a cluster gave no energy for the path's start. That calculation wasn't run.", "HSE06-D3(BJ)'s exact exchange is on VASP's coarser grid (PRECFOCK = Fast). "], "states": {"about": "All of these are r²SCAN+rVV10's, unless a key names another method. An atom's number is its place in the cell, and a bonded neighbour is any atom within about 1.3 times the sum of the covalent radii, which at a saddle can be a mere contact. Energies count from the surface before the step, with any arriving gas far away. An imaginary wavenumber is from DFT's curvature along a direction that the optimiser's model gave, so its size is roughly a lower limit. A slab's gap and edges are those of the whole thin slab at its k-points, surface states and underside included, so they aren't the material's own. Those points omit Γ, so they can overstate even the slab's gap, and serve only to compare states. Where a molecule has no bound empty level, its LUMO is a state of its box. The dipole is the whole cell's, and is positive where its positive end is on top. Bader's charges are left out where their basins were doubtful, and on a slab with covalent bonds between like atoms, where their signs can mislead. Hirshfeld's are on another scale, and are usually several times smaller. ", "in_order": [{"state": "the surface before the step", "is": "a minimum", "bonded_neighbours_Å": {"Si11": "Si12 2.30, Si27 2.38, Si23 2.38", "Si12": "Si11 2.30, Si28 2.33, Si24 2.33"}, "hirshfeld_charges_e": {"Si11": -0.05, "Si12": 0.1}, "gap_eV": {"r²SCAN+rVV10": 1.16, "HSE06-D3(BJ)": 1.56}, "band_edges_from_the_vacuum_eV": {"r²SCAN+rVV10": {"highest_filled": -6.06, "lowest_empty": -4.9}, "HSE06-D3(BJ)": {"highest_filled": -6.31, "lowest_empty": -4.75}}, "dipole_e_Å": -1.1}, {"state": "the arriving gas", "is": "a molecule of PCl₃", "lengths_Å": {"P159–Cl160": 2.05}, "bonded_neighbours_Å": {"P159": "Cl161 2.05, Cl162 2.05, Cl160 2.05", "Cl160": "P159 2.05"}, "hirshfeld_charges_e": {"P159": 0.24, "Cl160": -0.08}, "homo_lumo_gap_eV": {"r²SCAN+rVV10": 5.23, "HSE06-D3(BJ)": 6.05}}, {"state": "the adsorbed complex", "is": "a minimum off the path, the lowest that was found with the gas whole, which may lie at another site", "energy_eV": -0.92, "lengths_Å": {"P159–Cl160": 1.99, "P159–Si12": 2.32, "P159–Si11": 3.29}, "bonded_neighbours_Å": {"Si11": "Si23 2.37, Si27 2.37, Si12 2.39", "Si12": "P159 2.32, Si28 2.38, Si24 2.38, Si11 2.39", "P159": "Cl160 1.99, Cl161 1.99, Cl162 2.00, Si12 2.32", "Cl160": "P159 1.99"}, "hirshfeld_charges_e": {"Si11": -0.11, "Si12": 0.03, "P159": 0.28, "Cl160": 0.03}, "gap_eV": {"r²SCAN+rVV10": 1.41, "HSE06-D3(BJ)": 1.79}, "dipole_e_Å": -0.66}, {"state": "the path's start", "is": "a minimum", "energy_eV": -0.82, "lengths_Å": {"P159–Si12": 3.16, "Cl160–Si11": 2.3, "P159–Cl160": 2.27}, "bonded_neighbours_Å": {"Si11": "Cl160 2.30, Si23 2.35, Si27 2.35, Si12 2.38", "Si12": "Si28 2.38, Si11 2.38, Si24 2.39", "P159": "Cl162 2.02, Cl161 2.07, Cl160 2.27", "Cl160": "P159 2.27, Si11 2.30"}, "hirshfeld_charges_e": {"Si11": 0.07, "Si12": -0.1, "P159": 0.29, "Cl160": 0.05}, "gap_eV": {"r²SCAN+rVV10": 1.4, "HSE06-D3(BJ)": 1.84}, "dipole_e_Å": -0.74}, {"state": "the saddle", "is": "a saddle", "energy_eV": -0.8, "lengths_Å": {"P159–Si12": 2.93, "Cl160–Si11": 2.2, "P159–Cl160": 2.45}, "angles_deg": {"Cl160–P159–Si12": 79, "P159–Cl160–Si11": 97}, "bonded_neighbours_Å": {"Si11": "Cl160 2.20, Si23 2.34, Si27 2.35, Si12 2.37", "Si12": "Si28 2.37, Si11 2.37, Si24 2.38", "P159": "Cl162 2.02, Cl161 2.10, Cl160 2.45", "Cl160": "Si11 2.20, P159 2.45"}, "hirshfeld_charges_e": {"Si11": 0.07, "Si12": -0.08, "P159": 0.27, "Cl160": 0.02}, "gap_eV": {"r²SCAN+rVV10": 1.0, "HSE06-D3(BJ)": 1.51}, "dipole_e_Å": -0.89}, {"state": "the path's end", "is": "a minimum", "energy_eV": -2.83, "lengths_Å": {"P159–Si12": 2.33, "Cl160–Si11": 2.06, "P159–Cl160": 4.55}, "bonded_neighbours_Å": {"Si11": "Cl160 2.06, Si23 2.35, Si27 2.36, Si12 2.44", "Si12": "P159 2.33, Si28 2.37, Si24 2.38, Si11 2.44", "P159": "Cl162 2.05, Cl161 2.06, Si12 2.33", "Cl160": "Si11 2.06"}, "hirshfeld_charges_e": {"Si11": 0.1, "Si12": 0.02, "P159": 0.13, "Cl160": -0.09}, "gap_eV": {"r²SCAN+rVV10": 1.83, "HSE06-D3(BJ)": 2.28}, "dipole_e_Å": -1.14}]}, "structures": {"about": "Positions in Å of the reacting groups and the atoms that hold them, with the vacuum along +z. The slab is periodic in its plane, so two bonded atoms may be printed a cell apart. The minima and saddles are r²SCAN+rVV10's.", "the path's start": "Si11 8.61 7.69 14.77; Si12 10.95 7.70 15.24; Si23 7.79 5.74 13.74; Si24 11.42 5.85 13.81; Si27 7.79 9.62 13.73; Si28 11.42 9.53 13.79; P159 9.59 8.49 17.98; Cl160 7.76 7.69 16.90; Cl161 8.50 9.15 19.61; Cl162 10.31 6.77 18.75", "the saddle": "Si11 8.55 7.68 14.81; Si12 10.90 7.71 15.17; Si23 7.78 5.74 13.74; Si24 11.43 5.83 13.81; Si27 7.78 9.62 13.75; Si28 11.43 9.55 13.78; P159 10.05 8.54 17.85; Cl160 7.95 7.66 16.93; Cl161 8.92 9.03 19.55; Cl162 11.00 6.95 18.63", "the path's end": "Si11 8.37 7.68 14.99; Si12 10.81 7.72 15.07; Si23 7.79 5.77 13.75; Si24 11.45 5.78 13.86; Si27 7.79 9.61 13.76; Si28 11.42 9.60 13.76; P159 11.92 8.24 17.05; Cl160 7.41 7.62 16.81; Cl161 10.32 8.82 18.21; Cl162 12.35 6.39 17.83"}, "run_times": ["relaxations with the learned potential PET-MAD and D3(BJ) (158 atoms): 81 s on 8 vCPUs (AMD EPYC).", "search for the step's paths with the learned potential PET-MAD and D3(BJ) (162 atoms): 4,211 s on 16 vCPUs (AMD EPYC).", "search for the lowest product with the learned potential PET-MAD and D3(BJ) (162 atoms): 298 s on 16 vCPUs (Intel Xeon).", "single points of a molecule or a capped cluster in HSE06-D3(BJ), ωB97M-V, r²SCAN+rVV10, in a triple-zeta basis, in PySCF, 2 runs (4 to 21 atoms): 34 to 284 s each on 8 vCPUs (AMD EPYC, Intel Xeon).", "single points of a molecule or a capped cluster in HSE06-D3(BJ), ωB97M-V, r²SCAN+rVV10, in a triple-zeta basis, in PySCF, 3 runs (25 atoms): 336 to 494 s each on 16 vCPUs (AMD EPYC, Intel Xeon)."]}